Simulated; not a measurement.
{"formula": "MnCu4Au5", "space_group": "P4/mmm", "property": "magnetic ground state among collinear orders", "method": {"name": "r²SCAN", "program": "dft", "known_error": "On metals of V to Ni other than oxides and halides in our tests, it told rightly whether a magnet has a net moment or is an antiferromagnet in 82 of 96, made strong magnets' net moments 14% too large on average, and gave moments to 13 of 22 that have no magnetic order. Its competing phases and elements may have used any of our builds. Put on one zero, their energies agreed within 0.13 meV per atom in nine of ten, but about one magnetic run in fifty ended in another state."}, "notes": ["The moments are spins alone, and a site's is that within a sphere whose radius is about 0.4 of its atom's shortest bond.", "A label such as Au2 counts that element's sites, in the structure's order.", "The values with spin–orbit coupling rest on a further run, with no atom moved and the spins started along c. All the others leave it out.", "Moments that are too large can reverse the polarisation's sign, as they do in iron.", "In our tests r²SCAN made most magnetic metals' net moments too large, a few by over half. A weak moment can be several times too large, and even a large one may not be real."], "caution": "Some of these results are doubtful; see the notes after them.", "structure": {"cell": {"a": 3.172, "c": 14.81}, "sites": [["Mn", "1a", 0, 0, 0], ["Cu", "2g", 0, 0, 0.2073], ["Cu", "2g", 0, 0, 0.4022], ["Au", "1d", 0.5, 0.5, 0.5], ["Au", "2h", 0.5, 0.5, 0.1075], ["Au", "2h", 0.5, 0.5, 0.3047]], "relaxed_in": "r²SCAN", "starting_structure": "a calculated one from the Alexandria database"}, "values": {"magnetic_order": "ferromagnetic", "kind_of_order_is_decided_in_this_method": true, "net_moment_μB_per_formula_unit": 4.36, "magnetisation_T": 0.34, "site_moments_μB": {"Mn": 4.18, "Au2": 0.06}, "spin_polarisation_at_fermi_level_percent": -7, "with_spin_orbit": {"sizes_of_spin_moments_μB": {"Mn": 4.17}, "net_spin_moment_μB_per_formula_unit": 4.35}, "without_it_on_the_same_k_points": {"sizes_of_spin_moments_μB": {"Mn": 4.17}, "net_spin_moment_μB_per_formula_unit": 4.32}, "list_of_orders": [{"order": "spins opposed in none of the Mn–Mn pairs at 3.16 Å, none at 4.47 Å and all at 14.91 Å", "energy_meV_per_magnetic_atom": -10.1}, {"order": "parallel spins", "energy_meV_per_magnetic_atom": 0}, {"order": "spins opposed in half of the Mn–Mn pairs at 3.16 Å, half at 4.47 Å and none at 14.91 Å", "energy_meV_per_magnetic_atom": 43}, {"order": "spins opposed in all of the Mn–Mn pairs at 3.16 Å, none at 4.47 Å and none at 14.91 Å", "energy_meV_per_magnetic_atom": 45}]}, "ground_state": {"method": "r²SCAN", "program": "dft", "energy_above_hull_meV_per_atom": 17}, "notes_on_the_results": {"notes": ["By their coarse meshes of k-points, the list's energies can be several meV off.", "The polarisation is averaged over about 0.1 eV, and is negative since it favours the minority spin.", "The crystal's relaxation moved far from the starting structure.", "This is the lowest state found from 11 collinear starts. The list's distances and energies, per Mn, are from rougher runs with fewer k-points, on the structure relaxed from parallel spins. With the full k-points, and relaxed only where that promised a gain, the best other state lies 10.0 meV per Mn higher. The list leaves out further states, from +58 up."]}}